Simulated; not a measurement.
{"formula": "BaEu(CN2)Br2", "space_group": "Cm", "property": "magnetic ground state among collinear orders", "method": {"name": "r²SCAN", "program": "dft", "known_error": "On compounds whose moments are Eu's in our tests, it told rightly whether a magnet has a net moment or is an antiferromagnet in 40 of 65, gave a net moment to 25 of the 51 antiferromagnets, and gave moments to all 6 that have no magnetic order. Its competing phases and elements may have used any of our builds. Put on one zero, their energies agreed within 0.13 meV per atom in nine of ten, but about one magnetic run in fifty ended in another state."}, "notes": ["The moments are spins alone, and a site's is that within a sphere whose radius is about 0.4 of its atom's shortest bond.", "r²SCAN can make the volume of a compound of divalent Eu 5% too small.", "r²SCAN puts europium's filled 4f states too high, so the real gap may be much wider than r²SCAN's."], "caution": "Some of these results are doubtful; see the notes after them.", "structure": {"cell": {"a": 10.104, "b": 4.474, "c": 7.672, "beta": 96.88}, "sites": [["Ba", "2a", 0, 0, 0], ["Eu", "2a", 0.3577, 0, 0.5704], ["C", "2a", 0.6746, 0, 0.7699], ["N", "2a", 0.5616, 0, 0.8151], ["N", "2a", 0.7875, 0, 0.7244], ["Br", "2a", 0.0479, 0, 0.4494], ["Br", "2a", 0.3107, 0, 0.1521]], "relaxed_in": "r²SCAN", "starting_structure": "a calculated one from the Open Quantum Materials Database"}, "values": {"magnetic_order": "ferromagnetic", "kind_of_order_is_decided_in_this_method": false, "net_moment_μB_per_formula_unit": 7.0, "magnetisation_T": 0.47, "site_moments_μB": {"Eu": 6.8}, "list_of_orders": [{"order": "parallel spins", "energy_meV_per_magnetic_atom": 0}, {"order": "spins opposed in none of the Eu–Eu pairs at 4.47 Å, none at 5.53 Å and all at 7.67 Å", "energy_meV_per_magnetic_atom": 0.3}, {"order": "spins opposed in none of the Eu–Eu pairs at 4.47 Å, half at 5.53 Å and none at 7.67 Å", "energy_meV_per_magnetic_atom": 1.2}, {"order": "spins opposed in none of the Eu–Eu pairs at 4.47 Å, all at 5.53 Å and none at 7.67 Å", "energy_meV_per_magnetic_atom": 2.3}, {"order": "spins opposed in all of the Eu–Eu pairs at 4.47 Å, half at 5.53 Å and none at 7.67 Å", "energy_meV_per_magnetic_atom": 2.6}]}, "ground_state": {"method": "r²SCAN", "program": "dft", "energy_above_hull_meV_per_atom": 25}, "notes_on_the_results": {"notes": ["By their coarse meshes of k-points, the list's energies can be several meV off.", "The magnetic order is undecided, since the lowest states are too close to rank with confidence. One of them has opposed spins and no net moment, and the values are for another.", "This is the lowest state found from seven collinear starts. The list's distances and energies, per Eu, are from rougher runs with fewer k-points, on the structure relaxed from parallel spins. With the full k-points, and relaxed only where that promised a gain, the best other state lies 0.3 meV per Eu higher. The gap depends on the order: in r²SCAN and on the same k-points, another state, with opposed spins and no net moment, has a gap that is 0.09 eV wider. The list leaves out further states, from +2.5 up."]}}